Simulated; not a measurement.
{"formula": "Li2MnSiS4", "space_group": "I-4", "property": "Bader charges", "method": {"name": "r²SCAN, with Bader's analysis of the density", "program": "our DFT code", "known_error": "In our tests on over 100 crystals, our DFT code's and VASP's mean charges of an element differed by 0.01 e in the median, and by about 0.3 e at most, in perchlorates, where our DFT code's match a calculation with all the electrons."}, "notes": ["A Bader charge is not an oxidation state: in a salt it's usually smaller, and in an alloy it also counts how the atoms share the space.", "Our own script averages the atoms' charges, and gives any maximum of the density on a bond between two like atoms of a non-metal or metalloid to those atoms.", "The remaining notes are on the crystal's structure and ground state.", "r²SCAN can choose the wrong magnetic order, or give one to a crystal that really has none."], "caution": "The crystal's structure or ground state is in some doubt; see the notes after the results.", "values": {"mean_charges_e": {"Li": 0.89, "Mn": 1.23, "Si": 2.71, "S": -1.43}, "mean_basin_volumes_Å3": {"Li": 3.7, "Mn": 14.2, "Si": 5.8, "S": 33.2}}, "structure": {"cell": {"a": 5.568, "c": 10.337}, "sites": [["Li", "2a", 0, 0, 0], ["Li", "2c", 0, 0.5, 0.25], ["Mn", "2b", 0, 0, 0.5], ["Si", "2d", 0, 0.5, 0.75], ["S", "8g", 0.223, 0.2769, 0.6326]], "relaxed_in": "r²SCAN", "starting_structure": "a calculated one, made by putting other elements into a structure from the Materials Project or the Crystallography Open Database and relaxing it with the learned potential PET-OMat"}, "ground_state": {"method": "r²SCAN", "program": "our DFT code", "energy_above_hull_meV_per_atom": 6, "magnetic_order": "antiferromagnetic"}, "notes_on_the_results": {"notes": ["The remaining notes are on the crystal's structure and ground state.", "The crystal lies 6 meV per atom above another structure of this formula, one built by analogy with a form of Li₂MnGeS₄, in space group Pna2_1.", "Without a U, the gap in r²SCAN of a compound with moments on an open d shell can be several times too narrow."]}, "run_times": {"this_property": ["Our DFT code, r²SCAN single point with Bader charges (16 atoms, 128 k-points, spin-polarised): 35 s on 16 vCPUs (Intel Xeon)."]}}